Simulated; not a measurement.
{"formula": "KRuO3", "space_group": "R-3", "property": "refractive index and optical absorption", "method": {"name": "r²SCAN by independent particles, moved to HSE06's gap, without excitons, local fields, phonons or spin–orbit coupling", "program": "dft", "known_error": "We have no test on magnets, and in our tests on 54 other crystals with direct gaps over 1.2 eV, it missed the refractive index measured below the gap by 3% on average."}, "notes": ["The onsets share the error of HSE06's gap. In our one test on a magnet of a 4d or 5d metal HSE06's gap was about 2 eV wider than the measured one, and in 44 magnetic insulators of 3d metals it missed by 0.7 eV on average.", "Coordinates of k are in the reciprocal axes of the conventional cell.", "The remaining notes are on the crystal's structure and ground state.", "r²SCAN can choose the wrong magnetic order, or give one to a crystal that really has none."], "caution": "Some of these results are doubtful; see the notes after them.", "structure": {"cell": {"a": 5.323, "c": 17.788}, "sites": [["K", "6c", 0, 0, 0.1414], ["Ru", "6c", 0, 0, 0.3352], ["O", "18f", 0.0037, 0.3952, 0.9402]], "relaxed_in": "r²SCAN", "starting_structure": "a calculated one from the Open Quantum Materials Database"}, "values": {"refractive_index_at_long_wavelengths": 2.43, "electronic_permittivity": 5.92, "refractive_index_at_589_nm": 2.86, "refractive_index_at_589_nm_by_polarisation": {"across c": 3.12, "along c": 2.24}, "birefringence_at_long_wavelengths": 0.539, "birefringence_at_589_nm": 0.874, "abbe_number": null, "onset_of_direct_absorption_at_1_per_μm_eV": 2.22, "onset_above_band_gap_eV": 0.02, "onset_of_direct_absorption_at_10_per_μm_eV": 2.74, "direct_absorption_at_589_nm_per_μm": 0, "efficiency_of_an_ideal_solar_cell_0.5_μm_thick_by_direct_absorption_percent": 17.5}, "ground_state": {"method": "r²SCAN", "program": "dft", "energy_above_hull_meV_per_atom": 31, "magnetic_order": "antiferromagnetic"}, "notes_on_the_results": {"notes": ["Every transition is moved up by 1.29 eV, which makes the least direct gap 2.21 eV, as in HSE06. That is also its band gap, to within 0.02 eV.", "The transition across r²SCAN's least direct gap, at a point near k = (0.66, −0.33, 0.1), is forbidden or nearly so: its Kane energy 2|p|²/m is under 0.01 eV. No transition at that point up to 3.0 eV higher has a mean Kane energy of 1 eV.", "The polarisations' onsets lie close together: their spread, from where one reaches 1 per μm to where all do, is 0.03 eV.", "Up to 9 eV, the mean ε₂, smoothed by 0.1 eV, has 6 peaks, of which the lowest in energy and the most prominent are 18 at 3.0 eV, 4.5 at 5.0 eV, 6.0 at 7.4 eV and 8.5 at 7.9 eV.", "The mean index rises by 0.5554 from 656 to 486 nm, for an Abbe number of 3.4, which doesn't count, since the crystal absorbs at or near those wavelengths.", "Sunlight (AM1.5G) offers 10.6 mA/cm² above the band gap of 2.20 eV, of which a film 500 nm thick on a mirror, with no reflection at its front, absorbs 10.0. With only the radiative loss of a perfect absorber with that gap, a film's efficiency would be 17.5%. That is as uncertain as the absorption near the edge.", "The shift exceeds the gap that it corrects, so the strength of the absorption near the edge is uncertain. Where that absorption is strong, the index is uncertain too, even at long wavelengths. In a magnet one shift for all transitions is crude, and those within an ion's own shell, which colour many such crystals, are missing.", "The remaining notes are on the crystal's structure and ground state.", "The crystal lies 31 meV per atom above another structure of this formula, one from our own calculations in space group P6_3/mmc.", "Without a U, the gap in r²SCAN of a compound with moments on an open d shell can be several times too narrow.", "The ground state leaves out spin–orbit coupling, which is strong on Ru, and can change or remove the moments, and with them the order and any gap."]}, "run_times": {"this_property": ["HSE06 single point with band energies (10 atoms, 4×4×4 k-mesh, bands at 3 k-points, spin-polarised): 31 s on 16 vCPUs (AMD EPYC).", "r²SCAN single point with independent-particle optics (10 atoms, 245 k-points, 85 bands, k·p interpolation between the k-points, spin-polarised): 2.0 min on 4 vCPUs (Intel Xeon).", "r²SCAN single point with independent-particle optics (10 atoms, 245 k-points, 1 k-point for the optics, 24 empty bands, spin-polarised): 84 s on 4 vCPUs (Intel Xeon).", "Together these used 22 vCPU-minutes."]}}